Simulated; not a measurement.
{"formula": "PrMgPt", "space_group": "P-62m", "property": "surface energy and work function", "of": {"face": "(1 1 -2 0)", "terminations": ["half a plane of Mg, with 2 Pr at 0.23 Å beneath it as cut", "half a plane of Mg, with 2 Mg at 1.09 Å beneath it as cut"]}, "method": {"name": "r²SCAN on a slab", "program": "our DFT code", "known_error": "In our r²SCAN tests, work functions were 0.2 eV too low on average and up to 0.7 (37 faces of 16 crystals), and five elements' mean surface energies within 21% of measurement; compounds' are untested."}, "notes": ["The surface stress is rough: in our test on one face of a metal, it went from 0.8 to 1.9 N/m with the mesh and the thickness.", "The cut leaves half of one plane on each side, and a face that ends in a whole plane can have very different values.", "The cut breaks 20.2 Pr–Mg (3.36 to 3.43 Å), 9.2 Pr–Pt (3.08 to 3.14 Å), 7.4 Mg–Pt (2.74 to 2.97 Å) and 1.8 Mg–Mg (3.13 Å) bonds per nm², for the two new faces together.", "The slab's two sides differ, so its energy and stress are their means, and any pair of numbers is in the order of the terminations.", "The slab is bare and stoichiometric. A learned potential (PET-OMat) chose its cut and starting positions, from which r²SCAN relaxed it, with its middle held. A reconstruction may have been missed, and no other thickness was tried.", "The values leave out spin–orbit coupling.", "The remaining notes are on the crystal's structure and ground state.", "Pr is calculated as trivalent, with its 4f electrons held in the core, so their moment and levels are left out. Its PAW file is pslibrary's, regenerated with an added f projector that was set by agreement with VASP.", "The ground state's values with spin–orbit coupling are our DFT code's without it, plus the changes that VASP finds in r²SCAN, since our DFT code can't add it with our PAW files that hold 4f electrons in the core."], "values": {"mean_surface_energy_J_per_m2": 1.05, "work_function_eV": [2.72, 3.32], "mean_tensile_surface_stress_averaged_over_directions_N_per_m": 1.2, "outer_atoms_move_out_from_slab_middle_A": [{"Mg": -0.08}, {"Mg": -0.21}]}, "structure": {"cell": {"a": 7.602, "c": 4.132}, "sites": [["Pr", "3f", 0.4136, 0, 0], ["Mg", "3g", 0.7626, 0, 0.5], ["Pt", "1a", 0, 0, 0], ["Pt", "2d", "1/3", "2/3", 0.5]], "relaxed_in": "r²SCAN", "starting_structure": "a measured one from the Crystallography Open Database", "slab": {"atoms": 54, "thickness_A": 11.4, "surface_cell": {"a": 4.13, "b": 26.33, "gamma": 90.0}}}, "ground_state": {"method": "r²SCAN", "program": "our DFT code", "energy_above_hull_meV_per_atom": 0, "magnetic_order_without_4f_moments": "none"}, "notes_on_the_results": {"notes": ["Another cut of this face gives 0.99 J/m², as the mean of its two sides."]}, "run_times": {"this_property": ["The learned potential PET-OMat, first guess at the structure, which DFT may not use (9 atoms): 8 s on 4 vCPUs (AMD EPYC).", "The learned potential PET-OMat, screening and relaxations of candidate slabs, 3 runs (at most 112 atoms): from 17 s (1 face) to 2.0 min (10 faces) on 16 vCPUs, summing to 2.9 min.", "Our DFT code, r²SCAN relaxation in a fixed cell, 4 runs (cell with vacuum): from 32 s (27 atoms, 25 k-points, 4 steps) to 5.2 min (54 atoms, 18 k-points, 5 steps) on 16 vCPUs (Intel Xeon), summing to 7.3 min.", "Our DFT code, r²SCAN single point, 5 runs: from 44 s (27 atoms, 64 k-points, cell with vacuum) to 4.1 min (54 atoms, 42 k-points, cell with vacuum) on 16 vCPUs (Intel Xeon), summing to 8.5 min.", "Our DFT code, r²SCAN single point, 3 runs (9 atoms): from 51 s (1,024 k-points) to 2.9 min (1,260 k-points) on 4 vCPUs (Intel Xeon), summing to 6.0 min.", "Together these used 5.4 vCPU-hours.", "These runs were for 4 cuts of its faces together."]}}